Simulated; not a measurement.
{"formula": "Mg6GaAl2", "space_group": "C2/c", "property": "electric field gradients and quadrupole couplings", "method": {"name": "r²SCAN", "program": "dft", "known_error": "In our tests on 74 crystals, 83 quadrupole couplings of various elements lay typically 10% from the measured ones, and within 25% four times in five, though small ones can be far off."}, "notes": ["The gradients are for atoms at rest. Vzz is the tensor's principal value of largest size. A coupling is the size of eQVzz/h, for the isotope's tabulated quadrupole moment Q (Stone, IAEA, INDC(NDS)-0833, 2021). A site's number counts its element's sites in the structure's order."], "caution": "Some of these results are doubtful; see the notes after them.", "structure": {"cell": {"a": 10.609, "b": 12.259, "c": 5.719, "beta": 96.46}, "sites": [["Mg", "8f", 0.0333, 0.2054, 0.0086], ["Mg", "8f", 0.1516, 0.4131, 0.7846], ["Mg", "8f", 0.2471, 0.3313, 0.2981], ["Ga", "4e", 0, 0.4024, 0.25], ["Al", "8f", 0.1122, 0.0135, 0.3855]], "relaxed_in": "r²SCAN", "starting_structure": "a calculated one from the Alexandria database"}, "values": {"sites": {"Mg1": {"Vzz_1e21_V_per_m2": 0.85, "asymmetry": 0.49, "isotope": "25Mg", "quadrupole_coupling_size_MHz": 4.11, "highest_NQR_line_MHz": 1.18}, "Mg2": {"Vzz_1e21_V_per_m2": 0.69, "asymmetry": 0.82, "isotope": "25Mg", "quadrupole_coupling_size_MHz": 3.33, "highest_NQR_line_MHz": 0.906}, "Mg3": {"Vzz_1e21_V_per_m2": -0.62, "asymmetry": 0.09, "isotope": "25Mg", "quadrupole_coupling_size_MHz": 2.98, "highest_NQR_line_MHz": 0.893}, "Ga": {"Vzz_1e21_V_per_m2": 7.49, "asymmetry": 0.23, "isotope": "69Ga", "quadrupole_coupling_size_MHz": 31.0, "highest_NQR_line_MHz": 15.6}, "Al": {"Vzz_1e21_V_per_m2": -0.81, "asymmetry": 0.7, "Vzz_axis": "at 27° to its shortest bond (to Al)", "isotope": "27Al", "quadrupole_coupling_size_MHz": 2.89, "highest_NQR_line_MHz": 0.803}}}, "ground_state": {"method": "r²SCAN", "program": "dft", "energy_above_hull_meV_per_atom": 65, "magnetic_order": "none"}, "notes_on_the_results": {"notes": ["At Al, a coarser mesh of k-points changes the gradient by 13%.", "By Löwdin's projections, Al's p orbital along the axis of Vzz holds 1.00 electrons, and the two across it 0.98 each on average. These counts move charge from anions to cations, so they compare only between sites with like neighbours, and to about 0.03 electron. In our tests an imbalance of under 0.2 electron followed the gradient poorly.", "At Mg1, Mg2, Mg3 and Ga, a coarser mesh of k-points may change the gradient by up to a quarter, or by 0.04 × 10²¹ V/m² where it is small.", "Where the asymmetry is near 1, Vzz's sign and axis say little."]}, "run_times": {"this_property": ["r²SCAN single point with electric field gradients, 2 runs (18 atoms): 13 s (252 k-points) and 27 s (540 k-points) on 16 vCPUs (AMD EPYC).", "r²SCAN single point (18 atoms, 252 k-points): 20 s on 16 vCPUs (AMD EPYC).", "Together these used 16 vCPU-minutes."]}}